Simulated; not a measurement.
{"material": "amorphous SiO₂/largely crystalline HfO₂ with an oxide layer of 75% Ti and 25% Ge", "family": "dipole layers between amorphous silica and largely crystalline hafnia", "design": {"dopant": "Ti", "codopant": "Ge", "share": 25}, "added_cations_1e14_per_cm2": {"Ge": 1.81, "Ti": 5.44}, "method": "Learned potentials made this structure. NEP89 quenched the two films, and PET-MAD relaxed them, and then, with every mass set to 25 u, melted the middle of the stack at 5000 K, held it at 3200 K for 4.5 ps, cooled it to 1400 K in 9 ps and then to 100 K, and relaxed it. r²SCAN at 500 eV (PAW, Γ point, dipole correction) then relaxed it for up to 12 steps, towards 0.12 eV/Å. Atoms tagged 0 stayed where the potentials put them, and those tagged 2 moved as one body. The undoped stacks' and crystalline oxides' values were calculated beforehand in the DFT code, with the same PAW files. A threshold shift is the vacuum step of a blank, which is the same stack with a layer of HfO₂, less this stack's.", "check_against_measurements": "This method missed its check: for six elements, differences between mean shifts were 0.32 V off, where 0.25 was allowed and predicting no change gives 0.44. That supports a large change's direction, and not its size. The other quantities are unchecked. No measured shift was compared for Ge. Measured with Ti alone, in other stacks: about +0.25 V for 1 nm of its oxide (Maeng et al., Applied Physics Letters 96, 082905, 2010).", "limits": "There is no silicon channel, gate metal or fixed charge, and the layer was put at the interface by hand. The potentials have no explicit long-range electrostatics. PET-MAD's energies favour large dipoles more than r²SCAN's do, so it probably exaggerates differences between layers. The slab's free faces can set its gap. The melt's height is fixed by an assumed volume for each oxide, which the added thickness mostly repeats.", "note": "This is one small glass. Its step scatters from glass to glass by 0.6 to 1.2 V, depending on the layer, so only the mean of many is a prediction. A state's shares are as the DFT code divides it among the atoms, and another division would give other shares.", "zero_of_the_shifts": "The blank only adds HfO₂ to HfO₂, which should shift nothing, yet its vacuum step lies 0.26 ± 0.05 V from that of the stack with no layer, for an unknown cause. So the zero of these shifts is unsure by about that much, and those from the blank were mostly more negative than the measured ones. This layer's mean shift is negative from the blank and positive from the stack with no layer, so the calculation doesn't show which way it moves a threshold.", "threshold_shift_of_all_cells_V": {"mean": -0.078, "standard_error": 0.054, "cells": 124, "mean_from_the_stack_with_no_layer": 0.187}, "r2SCAN": {"vacuum_step_hafnia_less_silica_eV": -1.274, "slab_gap_eV": 3.2, "highest_filled_state_shares": {"O": 0.96, "Si": 0.0, "Hf": 0.04, "Ti": 0.0, "Ge": 0.0}, "lowest_empty_state_shares": {"O": 0.23, "Si": 0.0, "Hf": 0.03, "Ti": 0.73, "Ge": 0.0}, "threshold_shift_V": -0.226, "largest_force_left_eV_per_angstrom": 0.12, "dopants": {"Ge": {"effective_coordination_number": 3.99, "oxygen_bond_angstrom": 1.754, "share_of_its_oxygens_on_Si": 0.38, "share_of_its_oxygens_on_Hf": 0.5}, "Ti": {"effective_coordination_number": 4.23, "oxygen_bond_angstrom": 1.867, "share_of_its_oxygens_on_Si": 0.13, "share_of_its_oxygens_on_Hf": 0.74}}, "Si_O_Si_bridges": 45, "oxygens_on_one_Si": 6, "O_O_bonds": 0}, "structure_from_the_learned_potentials": {"cell_angstrom": [10.5, 10.5, 29.0], "elements": "O Si O O O O Si O O O Si O O O Si O O Si O Si O Si O O O Si O Si Si O Si Si O O O O Si O O O O O Si O O O O O Si Si Si Si O O O O O O O O Si O O Si Si Si O O Si O Si O O Hf O Hf Hf Hf Hf O Hf O Hf Hf O O Hf O Hf O Hf O Hf O O Hf O O O Hf O Hf O O O O O O O O O O Hf O O O O O O O O O O O Hf Hf Hf O Hf O O Hf O O O O Hf O Hf O Hf O O O O O O Ti Ti O O O Ge Ti O O Ti O Ge O O O Ti Ti O O O O", "tags": "010100001001101001000101011101000010001111011110110101011011111010010011112211221221121212112222111112212221122121222111122212211112121112222121111111111111111111111111", "positions_angstrom": [[2.121, 7.28, 5.251], [5.946, 9.115, 9.842], [10.264, 1.556, 7.986], [3.242, 0.336, 15.687], [2.691, 8.242, 7.74], [8.355, 8.876, 6.806], [4.831, 10.38, 6.135], [0.05, 10.174, 6.025], [7.041, 0.642, 12.638], [6.27, 8.581, 8.374], [0.687, 0.964, 6.762], [2.233, 9.735, 11.827], [1.572, 2.637, 9.823], [10.127, 7.461, 5.622], [1.62, 8.608, 12.807], [0.096, 8.623, 8.038], [5.405, 4.219, 6.401], [5.01, 5.35, 10.173], [1.073, 3.748, 7.591], [0.381, 2.865, 8.745], [3.674, 9.359, 5.556], [9.305, 3.024, 11.286], [3.021, 3.514, 5.728], [6.594, 8.099, 10.881], [0.8, 4.905, 5.267], [4.22, 3.63, 12.189], [8.424, 6.952, 12.15], [5.618, 1.184, 13.155], [0.868, 6.426, 5.835], [4.508, 3.882, 10.596], [1.425, 3.586, 6.016], [3.498, 0.993, 8.357], [4.831, 1.484, 5.661], [4.603, 10.494, 7.727], [6.673, 0.052, 10.083], [6.742, 6.724, 6.644], [9.913, 8.779, 6.576], [4.023, 2.496, 7.96], [3.353, 0.842, 9.953], [1.685, 4.953, 11.154], [8.76, 9.59, 11.42], [8.363, 3.697, 12.455], [6.857, 8.356, 6.888], [3.824, 6.41, 10.434], [2.4, 7.193, 12.463], [9.721, 3.577, 9.745], [6.284, 5.593, 11.16], [1.055, 6.288, 7.454], [2.326, 6.42, 10.988], [6.818, 6.906, 11.908], [1.317, 7.613, 8.344], [9.021, 8.427, 12.504], [0.813, 2.128, 5.613], [0.095, 8.282, 12.526], [2.126, 0.716, 7.505], [4.473, 0.32, 12.398], [2.822, 2.788, 12.199], [6.137, 9.443, 5.892], [8.653, 1.62, 10.847], [1.439, 7.286, 9.926], [3.61, 10.28, 11.147], [0.239, 2.902, 12.05], [3.989, 5.037, 12.938], [5.452, 5.758, 7.014], [7.778, 0.351, 11.238], [3.242, 7.932, 6.223], [4.287, 6.706, 6.408], [4.399, 9.132, 10.324], [4.372, 2.923, 6.416], [5.309, 5.519, 8.621], [1.6, 3.324, 11.295], [5.616, 9.065, 15.492], [4.492, 4.885, 20.073], [5.221, 7.577, 17.111], [2.666, 3.378, 21.728], [4.416, 4.792, 22.214], [2.769, 9.036, 19.138], [9.668, 3.679, 19.435], [4.416, 10.04, 22.227], [6.171, 5.904, 21.933], [6.115, 10.025, 19.151], [9.665, 3.375, 21.732], [0.916, 4.79, 22.214], [2.726, 1.996, 19.944], [10.164, 0.742, 17.536], [2.666, 0.652, 21.931], [10.109, 7.135, 19.898], [4.415, 8.666, 23.699], [10.345, 5.335, 16.568], [7.912, 3.417, 23.686], [1.581, 0.573, 16.762], [4.503, 9.47, 17.714], [9.667, 2.124, 23.316], [2.665, 8.626, 21.744], [4.413, 3.42, 23.684], [0.917, 10.038, 22.227], [6.831, 3.316, 17.604], [6.776, 8.298, 18.329], [8.472, 2.241, 15.165], [8.288, 1.729, 17.067], [1.772, 8.994, 17.238], [7.918, 4.79, 22.217], [0.916, 6.224, 23.744], [7.904, 10.203, 20.128], [4.417, 0.981, 23.744], [6.163, 3.38, 21.73], [6.164, 8.628, 21.744], [9.546, 8.71, 18.828], [7.858, 4.477, 20.112], [0.917, 0.98, 23.746], [0.919, 3.419, 23.684], [8.532, 1.986, 19.174], [2.667, 7.371, 23.323], [4.419, 2.606, 16.808], [7.922, 6.224, 23.747], [9.666, 0.647, 21.936], [6.168, 0.653, 21.933], [0.778, 4.987, 20.133], [5.37, 5.506, 17.329], [5.403, 2.736, 12.784], [1.497, 7.372, 19.588], [9.668, 5.902, 21.929], [9.664, 8.624, 21.742], [4.416, 6.225, 23.743], [5.995, 3.629, 19.552], [7.915, 10.038, 22.229], [6.167, 2.128, 23.314], [9.671, 3.572, 17.427], [2.655, 5.627, 19.251], [0.59, 2.111, 19.854], [2.718, 3.563, 18.742], [2.667, 2.129, 23.313], [4.325, 9.909, 20.157], [2.665, 5.904, 21.928], [3.76, 4.55, 15.479], [1.049, 9.964, 20.153], [9.813, 0.365, 19.516], [7.917, 0.979, 23.749], [9.668, 7.37, 23.323], [0.917, 8.666, 23.699], [6.168, 7.373, 23.325], [1.659, 8.914, 14.408], [7.912, 8.664, 23.7], [7.258, 7.233, 16.056], [2.563, 0.682, 18.432], [8.339, 8.871, 13.923], [9.506, 5.974, 18.431], [3.204, 5.891, 14.421], [1.581, 7.782, 15.836], [3.772, 7.253, 18.648], [10.247, 7.434, 16.329], [9.427, 4.881, 14.894], [8.287, 3.743, 14.256], [4.924, 0.344, 16.225], [1.804, 5.359, 17.375], [6.434, 0.736, 17.582], [2.839, 3.574, 16.828], [1.461, 6.032, 14.909], [6.885, 8.197, 14.625], [6.101, 7.24, 13.349], [3.57, 7.264, 15.645], [4.781, 2.081, 19.806], [5.677, 4.045, 16.312], [8.551, 8.297, 17.221], [8.374, 9.844, 16.592], [1.58, 2.524, 16.206], [6.689, 4.279, 14.821], [5.678, 1.094, 14.752]]}, "structure_after_r2SCAN": {"cell_angstrom": [10.5, 10.5, 29.0], "elements": "O Si O O O O Si O O O Si O O O Si O O Si O Si O Si O O O Si O Si Si O Si Si O O O O Si O O O O O Si O O O O O Si Si Si Si O O O O O O O O Si O O Si Si Si O O Si O Si O O Hf O Hf Hf Hf Hf O Hf O Hf Hf O O Hf O Hf O Hf O Hf O O Hf O O O Hf O Hf O O O O O O O O O O Hf O O O O O O O O O O O Hf Hf Hf O Hf O O Hf O O O O Hf O Hf O Hf O O O O O O Ti Ti O O O Ge Ti O O Ti O Ge O O O Ti Ti O O O O", "tags": "010100001001101001000101011101000010001111011110110101011011111010010011112211221221121212112222111112212221122121222111122212211112121112222121111111111111111111111111", "positions_angstrom": [[2.121, 7.28, 5.251], [5.947, 9.069, 9.845], [10.264, 1.556, 7.986], [3.635, -0.05, 15.442], [2.691, 8.242, 7.74], [8.355, 8.876, 6.806], [4.831, 10.38, 6.135], [0.05, 10.174, 6.025], [7.257, 0.637, 12.471], [6.27, 8.581, 8.374], [0.687, 0.964, 6.762], [2.321, 9.756, 11.86], [1.592, 2.621, 9.798], [10.127, 7.461, 5.622], [1.722, 8.566, 12.763], [0.096, 8.623, 8.038], [5.405, 4.219, 6.401], [5.061, 5.244, 10.151], [1.073, 3.748, 7.591], [0.381, 2.865, 8.745], [3.674, 9.359, 5.556], [9.364, 2.944, 11.177], [3.021, 3.514, 5.728], [6.536, 8.083, 10.958], [0.8, 4.905, 5.267], [4.323, 3.475, 12.108], [8.595, 6.886, 11.794], [5.818, 1.036, 13.056], [0.868, 6.426, 5.835], [4.634, 3.735, 10.527], [1.425, 3.586, 6.016], [3.498, 0.993, 8.357], [4.831, 1.484, 5.661], [4.603, 10.494, 7.727], [6.692, 0.006, 10.011], [6.742, 6.724, 6.644], [9.913, 8.779, 6.576], [4.023, 2.496, 7.96], [3.391, 0.836, 9.96], [1.711, 4.91, 11.186], [8.872, 9.514, 11.158], [8.388, 3.563, 12.321], [6.857, 8.356, 6.888], [3.869, 6.281, 10.443], [2.504, 7.17, 12.411], [9.754, 3.623, 9.708], [6.432, 5.489, 10.98], [1.055, 6.288, 7.454], [2.369, 6.367, 10.97], [6.973, 6.77, 11.757], [1.317, 7.613, 8.344], [9.156, 8.352, 12.233], [0.813, 2.128, 5.613], [0.223, 8.257, 12.369], [2.126, 0.716, 7.505], [4.667, 0.175, 12.31], [2.877, 2.726, 12.159], [6.137, 9.443, 5.892], [8.8, 1.542, 10.621], [1.485, 7.24, 9.911], [3.679, 10.239, 11.115], [0.272, 2.813, 11.999], [4.189, 4.929, 12.786], [5.452, 5.758, 7.014], [7.904, 0.296, 11.046], [3.242, 7.932, 6.223], [4.287, 6.706, 6.408], [4.377, 9.081, 10.231], [4.372, 2.923, 6.416], [5.309, 5.519, 8.621], [1.639, 3.28, 11.283], [5.94, 8.742, 15.35], [4.9, 4.52, 19.85], [5.572, 7.253, 16.96], [3.092, 3.016, 21.489], [4.842, 4.43, 21.975], [3.146, 8.686, 18.939], [10.094, 3.304, 19.202], [4.841, 9.677, 21.989], [6.596, 5.542, 21.695], [6.498, 9.726, 18.966], [10.09, 3.012, 21.493], [1.341, 4.427, 21.975], [3.137, 1.573, 19.687], [10.55, 0.393, 17.285], [3.091, 0.29, 21.693], [10.497, 6.754, 19.674], [4.84, 8.303, 23.46], [10.695, 4.981, 16.354], [8.338, 3.054, 23.448], [1.935, 0.172, 16.444], [4.864, 9.139, 17.548], [10.092, 1.761, 23.077], [3.091, 8.264, 21.505], [4.838, 3.058, 23.446], [1.343, 9.675, 21.989], [7.209, 2.983, 17.387], [7.13, 7.976, 18.142], [8.739, 1.976, 14.947], [8.67, 1.383, 16.833], [2.112, 8.626, 17.092], [8.344, 4.428, 21.979], [1.341, 5.862, 23.506], [8.309, 9.867, 19.893], [4.842, 0.619, 23.506], [6.589, 3.017, 21.491], [6.589, 8.265, 21.506], [9.935, 8.345, 18.616], [8.286, 4.117, 19.883], [1.342, 0.617, 23.507], [1.344, 3.056, 23.446], [8.939, 1.629, 18.926], [3.092, 7.008, 23.084], [4.762, 2.244, 16.606], [8.347, 5.861, 23.509], [10.091, 0.284, 21.698], [6.594, 0.29, 21.695], [1.186, 4.626, 19.902], [5.684, 5.168, 17.169], [5.459, 2.58, 12.776], [1.877, 7.006, 19.381], [10.093, 5.54, 21.691], [10.09, 8.261, 21.504], [4.842, 5.863, 23.504], [6.411, 3.287, 19.333], [8.34, 9.675, 21.991], [6.592, 1.765, 23.076], [10.076, 3.206, 17.184], [3.05, 5.255, 19.034], [0.996, 1.751, 19.612], [3.111, 3.188, 18.541], [3.092, 1.766, 23.075], [4.69, 9.616, 19.939], [3.09, 5.542, 21.69], [4.056, 4.223, 15.318], [1.475, 9.637, 19.915], [10.218, 0.003, 19.263], [8.342, 0.616, 23.51], [10.093, 7.008, 23.084], [1.342, 8.303, 23.46], [6.594, 7.011, 23.086], [1.73, 8.818, 14.382], [8.337, 8.302, 23.462], [7.625, 6.905, 15.867], [2.925, 0.34, 18.125], [8.478, 8.737, 13.667], [9.896, 5.6, 18.209], [3.484, 5.613, 14.355], [1.826, 7.5, 15.68], [4.161, 6.912, 18.482], [10.552, 7.098, 16.16], [9.701, 4.607, 14.698], [8.515, 3.504, 14.104], [5.276, 0.001, 16.063], [2.153, 4.975, 17.186], [6.833, 0.391, 17.386], [3.166, 3.18, 16.638], [1.72, 5.745, 14.757], [7.196, 7.896, 14.475], [6.402, 6.871, 13.282], [3.834, 7.011, 15.511], [5.202, 1.727, 19.553], [5.992, 3.701, 16.165], [8.886, 7.964, 17.043], [8.734, 9.501, 16.375], [1.947, 2.129, 15.943], [6.939, 4.034, 14.674], [6.017, 0.831, 14.626]]}, "run_times": ["melt and quench of 2 cells with the learned potential PET-MAD, 64 runs (168 atoms): 2,078 to 5,121 s each on 4 vCPUs (AMD EPYC, Intel Xeon).", "r²SCAN relaxation, 128 runs (168 atoms): 101 to 669 s each on 16 vCPUs (AMD EPYC, Intel Xeon).", "HSE06 single point, 4 runs (168 atoms): 376 to 597 s each on 16 vCPUs (AMD EPYC)."]}